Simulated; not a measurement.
{"formula": "FrPt(SO4)2", "space_group": "P-1", "property": "relaxed structure and formation energy", "method": {"name": "r²SCAN", "program": "dft", "known_error": "On oxides and halides in our tests, it missed measured formation enthalpies by 0.07 eV per atom and volumes by 1% on average."}, "notes": ["The values with spin–orbit coupling rest on a further run, with no atom moved and the spins started along c. All the others leave it out.", "The hull is built from a list of measured and predicted phases of these elements, in the same method. Most of those were relaxed by a learned potential and then loosely by DFT, which in a few left the potential's cell as it was.", "A label such as O1 counts that element's sites, in the structure's order.", "Our list of phases has no other structure of this formula, so none was compared.", "Nearly all the compounds of Fr from which the hull is built are copies of like elements' compounds, so a missing competing phase is likelier than usual.", "Francium has no stable isotope, so this crystal is radioactive.", "Its gap is called direct or indirect in the zone of the magnetic cell, which is twice as large as the crystal's primitive cell and folds its bands.", "With spin–orbit coupling a gap in r²SCAN is usually too narrow, so it needn't be nearer the real one than the gap without.", "The magnetic orders were compared without spin–orbit coupling, which is strong on Pt, and can change which is lowest.", "r²SCAN can choose the wrong magnetic order, or give one to a crystal that really has none."], "caution": "Some of these results are doubtful; see the notes after them.", "values": {"formation_energy_eV_per_atom": -1.334, "energy_above_hull_meV_per_atom": 4, "band_gap_eV": 0.54, "gap_is_direct": false, "least_direct_gap_eV": 0.66, "density_g_per_cm3": 5.12, "volume_Å3_per_atom": 16.49, "magnetic_order": "antiferromagnetic", "kind_of_order_is_decided_in_this_method": true, "net_moment_μB_per_formula_unit": 0.0, "formation_energy_with_spin_orbit_eV_per_atom": -1.336, "band_gap_with_spin_orbit_eV": 0.36, "dimensions_of_bonding": 3, "is_polar": false, "nearest_neighbours_Å": {"S–O": 1.44, "Pt–O": 1.96, "Fr–O": 3.23}, "neighbours": {"Fr": "12 O at 3.23 to 3.44 Å [distorted FrO₁₂ cuboctahedron]", "Pt": "4 O at 1.96 Å [PtO₄ square]", "S": "4 O (2 at 1.44, 1 at 1.54 and 1 at 1.55 Å)", "O1": "1 S at 1.54 Å and 1 Pt at 1.96 Å (S–O–Pt 125°)", "O2": "1 S at 1.55 Å, 1 Pt at 1.96 Å (S–O–Pt 126°) and 1 Fr at 3.37 Å", "O3": "1 S at 1.44 Å and 3 Fr (1 at 3.23, 1 at 3.38 and 1 at 3.44 Å)", "O4": "1 S at 1.44 Å and 2 Fr at 3.30 and 3.38 Å"}, "shortest_distances_of_other_pairs_Å": {"Fr–S": 3.83}, "lowest_mixture_of_other_formulas": [{"formula": "Fr2S2O7", "space_group": "P-1", "share_of_atoms": 0.458, "formation_energy_eV_per_atom": -1.777, "structure_is_by_analogy": true}, {"formula": "PtSO4", "space_group": "P4_2/m", "share_of_atoms": 0.25, "formation_energy_eV_per_atom": -0.985, "structure_is_from": "OQMD"}, {"formula": "Pt(SO4)2", "space_group": "C2/m", "share_of_atoms": 0.229, "formation_energy_eV_per_atom": -1.04, "structure_is_from": "OQMD"}, {"formula": "PtO2", "space_group": "Pnnm", "share_of_atoms": 0.062, "formation_energy_eV_per_atom": -0.625, "structure_is_from": "the Materials Project"}], "energy_above_that_mixture_meV_per_atom": 4}, "structure": {"cell": {"a": 4.243, "b": 5.298, "c": 9.265, "alpha": 78.27, "beta": 90.01, "gamma": 76.4}, "sites": [["Fr", "1a", 0, 0, 0], ["Pt", "1g", 0, 0.5, 0.5], ["S", "2i", 0.4615, 0.6226, 0.7229], ["O", "2i", 0.2125, 0.7246, 0.5906], ["O", "2i", 0.2473, 0.5748, 0.3247], ["O", "2i", 0.3335, 0.4674, 0.8449], ["O", "2i", 0.4427, 0.1483, 0.2493]], "relaxed_in": "r²SCAN", "before_relaxation": {"source": "a guess, made by putting other elements into another crystal's structure, with its cell estimated from like compounds, by learned potentials and a fit to DFT's volumes", "space_group": "P-1", "cell": {"a": 4.267, "b": 5.22, "c": 9.23, "alpha": 78.69, "beta": 89.94, "gamma": 75.69}, "sites": [["Fr", "1a", 0, 0, 0], ["Pt", "1g", 0, 0.5, 0.5], ["S", "2i", 0.4644, 0.6073, 0.7289], ["O", "2i", 0.2139, 0.7215, 0.5944], ["O", "2i", 0.2474, 0.593, 0.3253], ["O", "2i", 0.3358, 0.4457, 0.8488], ["O", "2i", 0.44, 0.1633, 0.2375]]}}, "notes_on_the_results": {"notes": ["DFT reaches this structure both by itself and after a learned potential has taken the relaxation's first steps. No distortion of lower symmetry was looked for, except any that an order of spins or orbitals brings, so the crystal may be unstable against one.", "Through its 4 O, Pt shares corners with 4 S. Through its 4 O, S shares corners with 2 Pt. That count leaves out Fr.", "The formation energy is relative to bcc Fr (a calculated form, as the solid has never been made), fcc Pt, orthorhombic S₈ and O₂ molecules.", "The relaxed crystal is itself among the listed phases, one built by analogy with a form of CsPtS₂O₈.", "Without a U, the gap in r²SCAN of a compound with moments on an open d shell can be several times too narrow."]}, "run_times": {"relaxation_and_ground_state": ["The learned potential PET-MAD, first guess at the structure, which DFT may not use (12 atoms): 9 s on 4 vCPUs (AMD EPYC).", "r²SCAN single point, 3 runs (12 atoms): from 29 s (72 k-points, light settings) to 58 s (48 k-points, spin-polarised) on 4 vCPUs (Intel Xeon), summing to 2.4 min.", "r²SCAN single point, 17 runs (spin-polarised): from 9 s (12 atoms, 80 k-points, light settings) to 80 s (24 atoms, 120 k-points) on 16 vCPUs (Intel Xeon), summing to 8.2 min.", "r²SCAN relaxation, 3 runs (12 atoms, spin-polarised): from 37 s (100 k-points, 2 steps) to 3.5 min (112 k-points, 12 steps) on 16 vCPUs (Intel Xeon), summing to 5.3 min.", "r²SCAN single point with band energies, 3 runs (24 atoms, spin-polarised): from 26 s (40 k-points, bands at 14 k-points) to 3.1 min (120 k-points, bands at 185 k-points) on 16 vCPUs (Intel Xeon), summing to 4.8 min.", "r²SCAN+SOC single point with band energies, 2 runs (24 atoms, 40 k-points): 6.6 min (bands at 14 k-points) and 57 min (with a search for the band edges over many further k-points) on 16 vCPUs (Intel Xeon).", "Together these used 22 vCPU-hours."]}}